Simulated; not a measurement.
{"title": "The residual resistivity of amorphous Ta54Si36N10", "composition, at.%": {"Ta": 54.3, "Si": 35.7, "N": 10.0}, "series": ["The residual resistivity of amorphous Ta–Si–N with Ta:Si about 3:2", "The residual resistivity of amorphous Ta–Si–N with about 10 at.% N"], "method": "The Kubo–Greenwood formula, summed by our own script on the levels and velocities of plane-wave PAW DFT in VASP 6.6.1, in r²SCAN, PBEsol and LDA, all on structures that PBEsol relaxed at 520 eV on 2×2×2 k-points. Each method has one self-consistent run on each cell, on 8 other inequivalent k-points, at 400 eV, with a Gaussian smearing of 0.1 eV and the PBE PAW datasets N, Si and Ta. The runs have no spin, and no moments were tried. A periodic cell conducts perfectly by itself, so each one's conductivity, as a mean over directions, was summed with an added scattering rate η of 0.1 to 0.5 eV (a Lorentzian's half width), and fitted to 1/(ρ + aη) + cη. The result is the cells' mean ρ, and the extrapolation is our own. The atoms are at rest, so it leaves out phonons, as well as grain boundaries, surfaces, spin–orbit coupling and localisation beyond the cell.", "structures found by": "Three glasses of 140 atoms in a cube were quenched on the learned potential PET-MAD-XS, which has no spin, with every mass set to 40 u. Each random packing was held at 4200 K for 4 ps, cooled to 1260 K at a fixed volume, in 20 ps, and then further at zero pressure. The learned potential PET-MAD relaxed its atoms, and PBEsol then relaxed those and its volume. That is a far faster quench than any real one, and a deposited film may be less dense, differently ordered, partly crystalline or of several phases.", "our tests": "We haven't tested the size of the glass's cell, or the speed of its quench.", "lab check": "This method missed its lab check on glasses. r²SCAN (or PBEsol, for one with moments) was off by a factor of 1.5 on average, where our limit for passing is 1.35, against the measured resistivities of 14 amorphous alloys of transition metals with Si, Al or N. It was too low for 12 of them, and sevenfold too low for the richest in Si. It also put two of Ti with Si in the wrong order, among three pairs that differ only in composition. All were of two elements, only one had N, and none had Cu, Ru, Rh, Ir, B, C, O or two transition metals.", "doubts": ["Some of these results are doubtful; see the notes after them."], "results": {"r²SCAN": {"the residual resistivity, in µΩ·cm": 185, "the same from each cell alone, µΩ·cm": [184, 186, 186], "the same from η of 0.2 to 0.6 eV, µΩ·cm": 187, "states at the Fermi level, per eV and atom": 0.44}, "PBEsol": {"the residual resistivity, in µΩ·cm": 180, "the same from each cell alone, µΩ·cm": [180, 179, 180], "the same from η of 0.2 to 0.6 eV, µΩ·cm": 181, "states at the Fermi level, per eV and atom": 0.48}, "LDA": {"the residual resistivity, in µΩ·cm": 179, "the same from each cell alone, µΩ·cm": [180, 178, 179], "the same from η of 0.2 to 0.6 eV, µΩ·cm": 180, "states at the Fermi level, per eV and atom": 0.48}}, "the methods' range, as % of their mean": 3, "each element's rough share of the states at the Fermi level within the atoms' spheres, in r²SCAN, %": {"Ta": 91, "Si": 6, "N": 2}, "the relaxed cells, in PBEsol": {"density, g/cm³": 12.1, "shortest and typical distance from an atom of the first element to the nearest of the second, Å": {"N–N": [2.44, 3.16], "N–Si": [1.82, 2.98], "N–Ta": [2.0, 2.06], "Si–Si": [2.27, 2.5], "Si–Ta": [2.41, 2.56], "Ta–Ta": [2.64, 2.82]}}, "the first cell": {"vectors, Å": [[12.827, 0.0, 0.0], [0.0, 12.827, 0.0], [0.0, 0.0, 12.827]], "atoms, Å": [["N", 5.96, 9.65, 7.91], ["N", 2.12, 8.13, 4.31], ["N", 11.45, 0.63, 7.96], ["N", 0.22, 11.26, 11.28], ["N", 7.23, 1.49, 5.16], ["N", 6.0, 6.22, 6.28], ["N", 10.63, 4.87, 8.97], ["N", 5.4, 5.06, 12.54], ["N", 0.35, 11.54, 7.65], ["N", 2.14, 5.09, 10.14], ["N", 10.92, 5.7, 12.32], ["N", 9.55, 2.41, 7.77], ["N", 4.44, 4.08, 7.55], ["N", 5.03, 12.06, 0.94], ["Si", 7.45, 4.78, 5.72], ["Si", 9.52, 2.91, 11.22], ["Si", 11.77, 4.64, 6.08], ["Si", 3.95, 2.52, 4.05], ["Si", 8.52, 3.03, 2.37], ["Si", 0.4, 3.49, 7.5], ["Si", 7.56, 3.59, 9.49], ["Si", 4.86, 4.69, 2.85], ["Si", 10.9, 10.54, 4.16], ["Si", 2.71, 9.77, 6.57], ["Si", 2.05, 4.86, 5.5], ["Si", 10.7, 9.2, 12.43], ["Si", 2.96, 1.19, 8.96], ["Si", 8.31, 10.96, 3.82], ["Si", 8.56, 8.24, 4.34], ["Si", 1.85, 0.98, 5.18], ["Si", 9.13, 8.58, 8.64], ["Si", 12.45, 1.52, 10.93], ["Si", 6.1, 0.56, 7.98], ["Si", 9.08, 11.12, 0.02], ["Si", 4.51, 6.93, 9.87], ["Si", 0.82, 7.2, 8.84], ["Si", 3.31, 0.02, 0.31], ["Si", 12.7, 12.81, 1.71], ["Si", 9.25, 6.33, 2.39], ["Si", 9.34, 3.51, 4.79], ["Si", 1.45, 11.09, 2.78], ["Si", 10.84, 4.7, 3.21], ["Si", 11.3, 1.85, 0.5], ["Si", 5.66, 11.37, 4.27], ["Si", 9.96, 0.1, 4.72], ["Si", 8.15, 8.61, 10.92], ["Si", 5.83, 9.27, 0.2], ["Si", 9.21, 10.79, 7.49], ["Si", 1.97, 4.06, 0.1], ["Si", 4.4, 8.1, 2.03], ["Si", 10.07, 0.56, 10.71], ["Si", 3.26, 0.27, 6.85], ["Si", 7.15, 7.46, 1.36], ["Si", 11.33, 9.23, 9.43], ["Si", 6.59, 2.16, 1.41], ["Si", 8.17, 4.81, 11.76], ["Si", 12.3, 7.39, 5.86], ["Si", 12.38, 5.02, 9.53], ["Si", 3.62, 1.94, 11.35], ["Si", 3.26, 10.61, 10.87], ["Si", 7.01, 11.39, 11.42], ["Si", 6.83, 7.49, 9.16], ["Si", 1.33, 5.96, 1.61], ["Si", 0.47, 8.51, 12.78], ["Ta", 6.57, 9.25, 2.96], ["Ta", 2.13, 0.96, 2.62], ["Ta", 1.74, 8.46, 2.26], ["Ta", 6.3, 6.83, 11.77], ["Ta", 11.79, 6.72, 1.15], ["Ta", 5.77, 0.61, 12.43], ["Ta", 5.25, 0.94, 5.46], ["Ta", 11.13, 2.63, 9.1], ["Ta", 4.06, 2.65, 1.02], ["Ta", 11.08, 6.85, 8.11], ["Ta", 6.18, 6.75, 4.19], ["Ta", 9.37, 0.39, 8.22], ["Ta", 10.33, 8.96, 6.16], ["Ta", 2.92, 8.67, 8.95], ["Ta", 3.96, 10.69, 1.98], ["Ta", 7.75, 0.65, 3.32], ["Ta", 9.43, 4.47, 7.35], ["Ta", 0.19, 5.82, 3.98], ["Ta", 5.46, 9.38, 10.25], ["Ta", 4.13, 9.05, 4.54], ["Ta", 7.52, 1.05, 10.24], ["Ta", 9.22, 6.93, 12.61], ["Ta", 4.9, 11.19, 6.97], ["Ta", 2.31, 3.94, 2.84], ["Ta", 3.19, 6.45, 3.68], ["Ta", 1.47, 10.97, 0.15], ["Ta", 7.68, 12.41, 6.04], ["Ta", 6.23, 3.23, 11.8], ["Ta", 3.99, 4.62, 11.04], ["Ta", 6.59, 3.17, 4.02], ["Ta", 1.69, 12.79, 10.8], ["Ta", 12.1, 10.03, 1.86], ["Ta", 6.97, 11.47, 1.46], ["Ta", 7.07, 11.14, 8.77], ["Ta", 3.79, 5.9, 0.77], ["Ta", 1.16, 1.65, 0.12], ["Ta", 11.5, 12.08, 12.39], ["Ta", 11.43, 11.68, 6.58], ["Ta", 8.78, 1.12, 0.26], ["Ta", 10.01, 4.2, 0.7], ["Ta", 5.02, 2.74, 9.07], ["Ta", 2.04, 7.31, 6.25], ["Ta", 1.61, 6.36, 11.65], ["Ta", 6.07, 5.23, 8.17], ["Ta", 0.38, 2.9, 4.75], ["Ta", 6.91, 4.88, 1.25], ["Ta", 0.27, 9.43, 7.5], ["Ta", 10.71, 1.99, 3.12], ["Ta", 4.82, 12.53, 10.05], ["Ta", 7.96, 7.06, 6.83], ["Ta", 12.3, 4.16, 11.93], ["Ta", 10.13, 12.12, 2.18], ["Ta", 12.1, 11.88, 9.48], ["Ta", 3.01, 5.46, 8.34], ["Ta", 4.65, 4.7, 5.53], ["Ta", 11.17, 8.01, 3.54], ["Ta", 12.56, 12.61, 4.23], ["Ta", 3.35, 8.55, 12.38], ["Ta", 7.12, 9.64, 6.01], ["Ta", 7.62, 2.4, 6.97], ["Ta", 1.52, 3.11, 9.86], ["Ta", 12.67, 3.63, 1.88], ["Ta", 10.99, 1.97, 6.21], ["Ta", 2.87, 2.84, 6.88], ["Ta", 5.02, 7.94, 7.21], ["Ta", 0.9, 9.46, 10.49], ["Ta", 0.62, 9.55, 4.72], ["Ta", 9.91, 6.14, 5.12], ["Ta", 2.25, 11.4, 8.48], ["Ta", 8.9, 6.09, 9.67], ["Ta", 3.05, 11.64, 4.65], ["Ta", 4.97, 0.55, 2.64], ["Ta", 9.41, 10.85, 10.27], ["Ta", 9.28, 9.19, 1.85], ["Ta", 0.66, 0.83, 7.57], ["Ta", 11.76, 7.12, 11.05]]}, "notes_on_the_results": {"doubts": ["Its Si atoms have on average 0.1 N within 2.2 Å. So fast a quench keeps much of the melt's chemical order, and a real film may have more such bonds, and another resistivity."]}, "run_times": ["melting and quenching, on the learned potential PET-MAD-XS, 3 runs (140 atoms): 881 to 937 s each on 4 vCPUs (Intel Xeon).", "relaxations with the learned potential PET-MAD, and not DFT, 3 runs (140 atoms): 18 to 20 s each on 4 vCPUs (Intel Xeon).", "PBEsol relaxation, in VASP, 7 runs (140 atoms): 267 to 2,424 s each on 32 vCPUs (AMD EPYC, Intel Xeon).", "r²SCAN single point with optical matrix elements, in VASP, 3 runs (140 atoms): 610 to 861 s each on 32 vCPUs (Intel Xeon).", "PBEsol single point with optical matrix elements, in VASP, 3 runs (140 atoms): 503 to 695 s each on 32 vCPUs (AMD EPYC).", "LDA single point with optical matrix elements, in VASP, 3 runs (140 atoms): 493 to 758 s each on 32 vCPUs (AMD EPYC)."]}